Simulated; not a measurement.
{"formula": "AlVO4", "space_group": "P-1", "property": "electric field gradients and quadrupole couplings", "method": {"name": "r²SCAN", "program": "dft", "known_error": "In our tests on 74 crystals, 83 quadrupole couplings of various elements lay typically 10% from the measured ones, and within 25% four times in five, though small ones can be far off."}, "notes": ["The gradients are for atoms at rest. Vzz is the tensor's principal value of largest size. A coupling is the size of eQVzz/h, for the isotope's tabulated quadrupole moment Q (Stone, IAEA, INDC(NDS)-0833, 2021). A site's number counts its element's sites in the structure's order.", "The remaining notes are on the crystal's structure and ground state.", "In our tests on thirteen oxides of pentavalent V, the gap in r²SCAN was from 13% narrower than the measured one to 30% wider, and more often wider."], "caution": "Some of these results are doubtful; see the notes after them.", "values": {"sites": {"Al1": {"Vzz_1e21_V_per_m2": -1.1, "asymmetry": 0.52, "Vzz_axis": "at 13° to its shortest bond (to O)", "isotope": "27Al", "quadrupole_coupling_size_MHz": 3.89, "highest_NQR_line_MHz": 1.11}, "Al2": {"Vzz_1e21_V_per_m2": 0.3, "asymmetry": 0.6, "Vzz_axis": "at 34° to its shortest bond (to O)", "isotope": "27Al", "quadrupole_coupling_size_MHz": 1.05, "highest_NQR_line_MHz": 0.296}, "Al3": {"Vzz_1e21_V_per_m2": 1.77, "asymmetry": 0.62, "Vzz_axis": "at 85° to its shortest bond (to O)", "isotope": "27Al", "quadrupole_coupling_size_MHz": 6.28, "highest_NQR_line_MHz": 1.77}, "V1": {"Vzz_1e21_V_per_m2": 1.77, "asymmetry": 0.99, "isotope": "51V", "quadrupole_coupling_size_MHz": 2.23, "highest_NQR_line_MHz": 0.427}, "V2": {"Vzz_1e21_V_per_m2": 3.28, "asymmetry": 0.95, "isotope": "51V", "quadrupole_coupling_size_MHz": 4.13, "highest_NQR_line_MHz": 0.798}, "V3": {"Vzz_1e21_V_per_m2": 2.69, "asymmetry": 0.75, "isotope": "51V", "quadrupole_coupling_size_MHz": 3.38, "highest_NQR_line_MHz": 0.68}, "O1": {"Vzz_1e21_V_per_m2": 3.15, "asymmetry": 0.72, "isotope": "17O", "quadrupole_coupling_size_MHz": 1.95, "highest_NQR_line_MHz": 0.54}, "O2": {"Vzz_1e21_V_per_m2": 3.9, "asymmetry": 0.93, "isotope": "17O", "quadrupole_coupling_size_MHz": 2.41, "highest_NQR_line_MHz": 0.646}, "O3": {"Vzz_1e21_V_per_m2": 2.88, "asymmetry": 0.9, "isotope": "17O", "quadrupole_coupling_size_MHz": 1.78, "highest_NQR_line_MHz": 0.48}, "O4": {"Vzz_1e21_V_per_m2": -4.04, "asymmetry": 0.91, "isotope": "17O", "quadrupole_coupling_size_MHz": 2.5, "highest_NQR_line_MHz": 0.671}, "O5": {"Vzz_1e21_V_per_m2": -3.13, "asymmetry": 0.7, "isotope": "17O", "quadrupole_coupling_size_MHz": 1.94, "highest_NQR_line_MHz": 0.539}, "O6": {"Vzz_1e21_V_per_m2": -4.28, "asymmetry": 0.84, "isotope": "17O", "quadrupole_coupling_size_MHz": 2.65, "highest_NQR_line_MHz": 0.72}, "O7": {"Vzz_1e21_V_per_m2": 3.45, "asymmetry": 0.85, "isotope": "17O", "quadrupole_coupling_size_MHz": 2.13, "highest_NQR_line_MHz": 0.579}, "O8": {"Vzz_1e21_V_per_m2": -2.79, "asymmetry": 0.84, "isotope": "17O", "quadrupole_coupling_size_MHz": 1.73, "highest_NQR_line_MHz": 0.468}, "O9": {"Vzz_1e21_V_per_m2": -4.5, "asymmetry": 0.76, "isotope": "17O", "quadrupole_coupling_size_MHz": 2.78, "highest_NQR_line_MHz": 0.766}, "O10": {"Vzz_1e21_V_per_m2": 3.71, "asymmetry": 0.62, "isotope": "17O", "quadrupole_coupling_size_MHz": 2.29, "highest_NQR_line_MHz": 0.646}, "O11": {"Vzz_1e21_V_per_m2": 3.49, "asymmetry": 0.95, "isotope": "17O", "quadrupole_coupling_size_MHz": 2.16, "highest_NQR_line_MHz": 0.577}, "O12": {"Vzz_1e21_V_per_m2": 4.21, "asymmetry": 0.66, "isotope": "17O", "quadrupole_coupling_size_MHz": 2.6, "highest_NQR_line_MHz": 0.728}}}, "structure": {"cell": {"a": 6.523, "b": 7.744, "c": 9.119, "alpha": 96.2, "beta": 107.21, "gamma": 101.43}, "sites": [["Al", "2i", 0.0372, 0.1926, 0.4924], ["Al", "2i", 0.251, 0.8004, 0.0918], ["Al", "2i", 0.4609, 0.383, 0.7102], ["V", "2i", 0.0029, 0.4963, 0.7553], ["V", "2i", 0.196, 0.1003, 0.8439], ["V", "2i", 0.4832, 0.1997, 0.3751], ["O", "2i", 0.0425, 0.2006, 0.9255], ["O", "2i", 0.0493, 0.0233, 0.6427], ["O", "2i", 0.0493, 0.349, 0.3521], ["O", "2i", 0.1553, 0.3685, 0.6741], ["O", "2i", 0.1594, 0.5977, 0.9319], ["O", "2i", 0.2486, 0.6354, 0.2365], ["O", "2i", 0.2528, 0.7971, 0.5326], ["O", "2i", 0.2578, 0.9351, 0.9343], ["O", "2i", 0.3546, 0.2267, 0.5239], ["O", "2i", 0.3583, 0.0093, 0.2461], ["O", "2i", 0.4563, 0.2428, 0.8612], ["O", "2i", 0.4778, 0.3818, 0.2851]], "relaxed_in": "r²SCAN", "starting_structure": "a calculated one from the Materials Project"}, "ground_state": {"method": "r²SCAN", "program": "dft", "energy_above_hull_meV_per_atom": 0, "magnetic_order": "none"}, "notes_on_the_results": {"notes": ["By Löwdin's projections, Al1's p orbital along the axis of Vzz holds 0.42 electrons, and the two across it 0.42 each on average; Al2's p orbital along the axis of Vzz holds 0.42 electrons, and the two across it 0.42 each on average; Al3's p orbital along the axis of Vzz holds 0.37 electrons, and the two across it 0.42 each on average. These counts move charge from anions to cations, so they compare only between sites with like neighbours, and to about 0.03 electron. So small an imbalance says little about the gradient.", "Where the asymmetry is near 1, Vzz's sign and axis say little."]}, "run_times": {"this_property": ["r²SCAN single point with electric field gradients (36 atoms, 96 k-points): 33 s on 16 vCPUs (AMD EPYC).", "r²SCAN single point (36 atoms, 96 k-points): 56 s on 16 vCPUs (AMD EPYC).", "Together these used 24 vCPU-minutes."]}}